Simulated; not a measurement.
{"subject": "Diffusion of one Ru adatom on Ta(110) with Ge in a quarter of its top layer", "series": ["Adatoms on Ta(110) with Ge in a quarter of its top layer, in which the adatom changes", "Ru adatoms on Ta(110), with a solute in a quarter of its top layer, in which the solute changes"], "substrate": "The cell has Ta₆₀Ge₄ and one adatom, in 11.41 × 11.41 Å at 109°, and is 22.5 Å high. It was cut from the bcc crystal (a = 3.294 Å in r²SCAN+rVV10), with close-packed rows along x, and its lowest 32 atoms are held. The added element's arrangement is a chosen model, p(2×2), and wasn't compared with others, such as mixed, clustered or misfitted ones. The clean slab was relaxed in each semilocal method, also from one random shake, after which it distorted by up to 0.47 Å in RPBE (which lowers the cell by 0.05 eV). Each method keeps its own lowest structure, and the others' began from r²SCAN+rVV10's. The lowest site's slab was also relaxed without its adatom. That found nothing lower in PBEsol and RPBE. It ended under that clean slab, by 0.03 eV in r²SCAN+rVV10 (with atoms moved by up to 0.2 Å). So there adsorption energies count from that reconstructed layer, which this cell's size may select, and whose arrangement the site may or may not share. The clean surface's other values, the changes from it and the names of places are of the first structure. No other reconstruction was tried, whatever the real face does.", "method": {"r²SCAN+rVV10": "Plane-wave PAW in the DFT code, with a cutoff of 450 eV (the middle of a smooth one), 3 × 3 k-points centred on Γ, Gaussian smearing of 0.15 eV extrapolated to zero, and a dipole correction. Spin is collinear, with a free moment. Each site and saddle is converged to 0.03 eV/Å on DFT's own forces, and each saddle's DFT curvature along its path is negative or nearly zero, unless a doubt says otherwise. Forces had an SCF tolerance of 1e-6 eV an atom, which is looser than the default. Each energy had the default, and the program's search for lower electronic states.", "PBEsol": "Converged in the same way at its own lattice constant (-0.4%), with a cutoff of 420 eV. Its points began at r²SCAN+rVV10's, and it had no search of its own for other sites or paths.", "RPBE": "Converged in the same way at its own lattice constant (+1.4%), with a cutoff of 420 eV. r²SCAN+rVV10's points didn't give its barriers, so it had a search of its own, from those paths.", "search": "The learned potential PET-MAD-S v1.6.0, corrected to this case's 87 r²SCAN+rVV10 points, proposed the structures. From 13 unlike places it found 4 sites and traced 24 paths between sites, and 5 exchanges with one surface atom, of which DFT followed the lowest if it came within about 0.6 eV of the hops. Every energy here is DFT's, but which sites a saddle joins, and the stability of each point in other directions, rest on that corrected potential.", "left_out": "The energies have no zero-point or thermal part, and no spin–orbit coupling. The cell is neutral, and the surface has no defects but those named."}, "known_errors": ["No measurement on a strained, capped, alloyed or partly covered metal was compared. Against 87 measured barriers on flat faces, mostly of metals, r²SCAN+rVV10's median error is 26% (0.08 eV), more often too high than too low, which misses our mark of 20%. Between cases that share an adatom or a substrate and differ by over 0.1 eV, it has the right order in 169 of 186 pairs, with a mean error of 47% of the mean difference. The measurements have errors too, and those of different laboratories sometimes differ severalfold. On the 67 that all three have, the median errors are 25% in r²SCAN+rVV10, 26% in PBEsol and 19% in RPBE.", "Against 26 measured adsorption energies of metal atoms, nearly all on metals, r²SCAN+rVV10's median error is 26% (0.53 eV; always guessing the measured median gives 15%), and it binds too strongly in 21. That misses our mark of 10%.", "A harder search from other starts, begun on another potential, was made for 24 random cases of this sort. It changed none of 31 barriers by over 0.03 eV, and 2 more had a value in only one of the searches. Rearranged structures are only met by chance, and it met one over 0.1 eV below the usual search's lowest in 1 of those cases. In one its lowest site was 1.6 eV (20%) higher.", "In 15 random cases on flat metals, two more layers with a finer k-mesh and more vacuum changed barriers by a mean of 0.01 eV (2% of their mean size) and at most 0.03 eV, and adsorption energies by a mean of 0.04 eV (1% or less of their mean size) and at most 0.14 eV. In 1 case the larger cell gave no barrier. In one more the two cells' lowest sites were unlike structures, 2.8 eV apart.", "In 11 random cases on flat metals, a wider cell changed barriers by a mean of 0.01 eV (3% of their mean size) and at most 0.07 eV, and adsorption energies by a mean of 0.04 eV (1% of their mean size) and at most 0.11 eV. In one more the two cells' lowest sites were unlike structures, 1.1 eV apart."], "meanings": "An adsorption energy is from the clean slab and the free atom, and is negative where the atom binds. A barrier for hopping is the highest saddle on the lowest route that was found from the adatom's lowest site to a copy of it, less that site's energy. A structure counts as rearranged, and not as a site, if an atom of the slab has left its place, or if the adatom lies over 2 Å below where it would touch the slab from above (by covalent radii). In an exchange the adatom takes a surface atom's place, and that atom becomes the adatom. Its barrier also counts from the lowest site.", "doubts": ["Some of these results are doubtful; see the notes after them."], "energies_eV": {"barrier for hopping, in the easiest direction": {"r²SCAN+rVV10": 1.206, "PBEsol": 1.225, "RPBE": 1.033}, "barrier for exchange with a surface atom": {"r²SCAN+rVV10": 0.531, "PBEsol": 0.455, "RPBE": 0.429}, "adsorption energy": {"r²SCAN+rVV10": -6.684, "PBEsol": -7.593, "RPBE": -6.192}}, "agreement_between_methods": ["The barrier for hopping spans 0.192 eV among these 3 methods, or 17% of their mean size.", "The adsorption energy spans 1.401 eV among these 3 methods, or 21% of their mean size.", "Of the easiest hop and exchange, exchange is lower in r²SCAN+rVV10, PBEsol and RPBE.", "They agree on the sign of each energy that more than one of them gives."], "rates_per_second": {"about": "At 25, 100, 250 and 400 °C, for crossing one copy of that saddle from the site that its barrier counts from, by transition-state theory with no tunnelling or recrossing. Every method takes r²SCAN+rVV10's prefactors, which treat the adatom alone, on a held slab, as a quantum harmonic oscillator. The prefactors haven't been checked against measurements, and an error of 0.1 eV in a barrier changes a rate 49-fold at 25 °C and 5.6-fold at 400 °C.", "hopping, in the easiest direction": {"prefactor": "3.6e12, 3.6e12, 3.6e12, 3.6e12 (from vibrations of 3.7, 5.0 and 5.5 THz at the site, and 4.0 and 7.1 THz across the saddle)", "r²SCAN+rVV10": "1.5e-8, 1.8e-4, 8.6e0, 3.3e3", "PBEsol": "7.0e-9, 1.0e-4, 5.7e0, 2.4e3", "RPBE": "1.2e-5, 4.0e-2, 4.0e2, 6.6e4", "fastest_over_slowest": "1.8e3, 3.9e2, 71, 27"}, "exchange with a surface atom": {"prefactor": "3.6e12, 3.6e12, 3.6e12, 3.6e12 (assumed to be that for hopping in the easiest direction, so these rates may be tenfold off or more)", "r²SCAN+rVV10": "3.8e3, 2.4e5, 2.7e7, 3.8e8", "PBEsol": "7.3e4, 2.6e6, 1.5e8, 1.4e9", "RPBE": "2.0e5, 5.8e6, 2.6e8, 2.2e9", "fastest_over_slowest": "53, 24, 9.6, 5.8"}}, "routes_in_r²SCAN+rVV10": {"barrier for hopping, in the easiest direction": "Routes of this height span the whole plane. On the corrected potential one of them has 5 moves, of 0.1, 2.4, 0.8, 0.3 and 2.7 Å, and advances by (-5.7, 0.0) Å. A move of under 0.3 Å is the surface's own rearrangement, such as a dimer's flip.", "barrier for exchange with a surface atom": "On the corrected potential the Ge atom that is pushed out ends 3.1 Å from where the adatom was."}, "sites_and_saddles_in_r²SCAN+rVV10": {"lowest site": {"place": "a long bridge (the lattice's own site)", "nearest_neighbours_A": "1 Ge at 2.43, 1 Ta at 2.44, 1 Ta at 2.50, 1 Ta at 2.58", "height_over_the_clean_slab's_outermost_atom_A": 1.2, "most_displaced_atom_of_the_slab": "Ge, by 0.65 Å", "adatom's_Bader_charge_e": -0.95, "adatom's_Hirshfeld_moment_muB": 0.0, "atoms_around_the_adatom_A": "Ru 0.00 0.00 0.00; Ge -1.56 -1.43 -1.21; Ta 1.24 1.71 -1.24; Ta 1.78 -1.21 -1.26; Ta -1.70 1.48 -1.26; Ta -0.02 0.11 -3.37; Ta -0.05 -3.87 -1.34"}, "saddle of the hop": {"energy_over_the_lowest_site_eV": 1.206, "nearest_neighbours_A": "1 Ta at 2.31, 1 Ta at 2.37", "height_over_the_clean_slab's_outermost_atom_A": 1.75, "most_displaced_atom_of_the_slab": "Ge, by 0.87 Å", "adatom's_Bader_charge_e": -0.83, "adatom's_Hirshfeld_moment_muB": 0.0, "adatom's_rough_share_of_the_motion_along_the_path": 0.82, "atoms_around_the_adatom_A": "Ru 0.00 0.00 0.00; Ta -0.03 1.40 -1.84; Ta 0.23 -1.55 -1.77; Ta -2.66 0.25 -1.78; Ta 2.70 1.00 -1.75; Ge -2.30 -2.44 -1.33; Ta -1.13 -0.40 -4.00"}, "saddle of the exchange": {"energy_over_the_lowest_site_eV": 0.531, "nearest_neighbours_A": "1 Ge at 2.44, 1 Ta at 2.48, 1 Ta at 2.49, 1 Ta at 2.52, 1 Ta at 2.77", "height_over_the_clean_slab's_outermost_atom_A": 0.67, "most_displaced_atom_of_the_slab": "Ge, by 1.26 Å, with its neighbours 1 Ru at 2.44, 1 Ta at 2.62, 1 Ta at 2.64, 1 Ta at 2.79, 1 Ta at 2.84 Å", "adatom's_Bader_charge_e": -1.11, "adatom's_Hirshfeld_moment_muB": 0.0, "adatom's_rough_share_of_the_motion_along_the_path": 0.61, "atoms_around_the_adatom_A": "Ru 0.00 0.00 0.00; Ge 0.93 2.22 -0.37; Ta -1.15 -2.09 -0.68; Ta 1.77 -1.57 -0.77; Ta -2.30 0.71 -0.75; Ta -0.06 -0.25 -2.76; Ta 3.51 1.13 -0.81; Ta -1.03 2.38 -2.84; Ta 2.83 -0.36 -3.04"}, "end of the exchange": {"nearest_neighbours_A": "1 Ge at 2.45, 1 Ta at 2.65, 1 Ta at 2.67, 2 Ta at 2.69, 2 Ta at 2.82, 2 Ta at 3.17", "height_over_the_clean_slab's_outermost_atom_A": -0.21, "most_displaced_atom_of_the_slab": "Ge, by 2.28 Å, with its neighbours 1 Ru at 2.45, 1 Ta at 2.55, 2 Ta at 2.80 Å", "place": "in the place of the atom that it pushed out", "adatom's_Bader_charge_e": -1.31, "adatom's_Hirshfeld_moment_muB": 0.0, "atoms_around_the_adatom_A": "Ru 0.00 0.00 0.00; Ge 0.94 1.33 1.83; Ta -0.93 -1.32 -2.10; Ta 0.97 1.38 -2.08; Ta -2.69 0.03 0.09; Ta 0.92 -2.53 0.09; Ta -0.88 2.67 0.18; Ta 2.81 0.06 0.18; Ta -1.89 1.41 -2.13; Ta 1.96 -1.31 -2.13; Ta -1.91 -2.71 0.15; Ta 2.04 2.88 0.12"}}, "in_the_other_searches": {"RPBE": {"lowest site": {"nearest_neighbours_A": "1 Ge at 2.48, 1 Ta at 2.48, 1 Ta at 2.52, 1 Ta at 2.63", "size_of_the_adatom's_moment_muB": 0.0}, "saddle of the easiest hop": {"nearest_neighbours_A": "1 Ta at 2.34, 1 Ta at 2.40", "size_of_the_adatom's_moment_muB": 0.0}}}, "clean_surface": {"work_function_eV": {"r²SCAN+rVV10": 4.37, "PBEsol": 4.36, "RPBE": 4.16}, "top_layer's_d_band_centre_from_the_Fermi_level_eV": {"r²SCAN+rVV10": {"Ta": 1.08}}}, "free_atom": {"moment_muB": {"r²SCAN+rVV10": 4.0, "PBEsol": 4.0, "RPBE": 4.0}}, "notes_on_the_results": {"doubts": ["RPBE converged on a lower saddle than the one given, which the search's last paths don't include, so it may have missed a lower route.", "RPBE converged on a lower minimum than the one given, which the search's last paths don't include, so it may have missed a lower site.", "The search met a structure in which the atom has gone beneath the surface, or displaced or reacted with its atoms, and which is 0.55 eV lower in RPBE. So any barriers are those of a metastable adatom, and the barrier to that structure, which wasn't calculated, may be lower.", "At the saddle of the hop an atom far from the adatom has moved by 0.5 Å, so its energy probably depends on the cell's size.", "The clean slab takes another structure in RPBE than in r²SCAN+rVV10, so their values are for unlike surfaces."]}, "run_times": ["r²SCAN+rVV10 relaxation of a bulk metal in the DFT code (1 atoms): 12 s on 8 vCPUs (AMD EPYC).", "r²SCAN+rVV10 relaxation of a clean slab (64 atoms): 969 s on 16 vCPUs (AMD EPYC).", "search for sites and paths on the learned potential PET-MAD-S v1.6.0 (65 atoms): 781 s on 8 vCPUs (AMD EPYC).", "r²SCAN+rVV10 single points that steer the search in the DFT code, 15 runs (65 atoms): 413 to 1,961 s each on 16 vCPUs (AMD EPYC, AMD EPYC 9755, Intel Xeon, Intel Xeon 6975P-C).", "search for sites and paths on the learned potential PET-MAD-S v1.6.0, corrected to the DFT points so far, 2 runs (65 atoms): 568 to 1,421 s each on 8 vCPUs (AMD EPYC).", "r²SCAN+rVV10 points that settle a minimum, and its search for lower states, in the DFT code, 2 runs (65 atoms): 2,411 to 4,402 s each on 16 vCPUs (Intel Xeon, Intel Xeon Platinum 8488C).", "r²SCAN+rVV10 points that settle a saddle, and its search for lower states, in the DFT code, 7 runs (65 atoms): 3,539 to 7,162 s each on 16 vCPUs (AMD EPYC, AMD EPYC 9755, Intel Xeon, Intel Xeon 6975P-C).", "search for sites and paths on the learned potential PET-MAD-S v1.6.0, corrected to the DFT points so far, 46 runs (65 atoms): 331 to 3,913 s each on 16 vCPUs (AMD EPYC, Intel Xeon).", "r²SCAN+rVV10 single point of a clean slab, with the search for lower states, in the DFT code (64 atoms): 1,210 s on 16 vCPUs (AMD EPYC).", "r²SCAN+rVV10 states of a free atom in the DFT code (1 atoms): 40 s on 8 vCPUs (AMD EPYC).", "r²SCAN+rVV10 single points for the adatom's vibrations in the DFT code, 2 runs (65 atoms): 690 to 756 s each on 16 vCPUs (AMD EPYC 9755, Intel Xeon).", "PBEsol relaxation of a bulk metal in the DFT code (1 atoms): 8 s on 8 vCPUs (AMD EPYC).", "PBEsol relaxation of a clean slab, 2 runs (64 atoms): 63 to 546 s each on 16 vCPUs (AMD EPYC, Intel Xeon).", "PBEsol single point of a clean slab, with the search for lower states, in the DFT code (64 atoms): 1,036 s on 16 vCPUs (Intel Xeon).", "PBEsol states of a free atom in the DFT code (1 atoms): 14 s on 8 vCPUs (AMD EPYC).", "PBEsol points that settle a minimum, and its search for lower states, in the DFT code (65 atoms): 1,199 s on 16 vCPUs (AMD EPYC).", "PBEsol points that settle a saddle, and its search for lower states, in the DFT code, 2 runs (65 atoms): 1,795 to 2,041 s each on 16 vCPUs (AMD EPYC 9755, Intel Xeon).", "RPBE relaxation of a bulk metal in the DFT code (1 atoms): 9 s on 8 vCPUs (AMD EPYC).", "RPBE relaxation of a clean slab, 2 runs (64 atoms): 120 to 936 s each on 16 vCPUs (AMD EPYC, Intel Xeon).", "RPBE single point of a clean slab, with the search for lower states, in the DFT code (64 atoms): 1,092 s on 16 vCPUs (Intel Xeon Platinum 8488C).", "RPBE states of a free atom in the DFT code (1 atoms): 16 s on 8 vCPUs (AMD EPYC).", "RPBE points that settle a minimum, and its search for lower states, in the DFT code, 17 runs (65 atoms): 583 to 2,577 s each on 16 vCPUs (AMD EPYC, Intel Xeon).", "RPBE points that settle a saddle, and its search for lower states, in the DFT code, 30 runs (65 atoms): 713 to 3,225 s each on 16 vCPUs (AMD EPYC, AMD EPYC 9755, Intel Xeon, Intel Xeon 6975P-C, Intel Xeon Platinum 8259CL).", "RPBE single points that steer the search in the DFT code, 27 runs (65 atoms): 90 to 1,199 s each on 16 vCPUs (AMD EPYC, AMD EPYC 9755, Intel Xeon, Intel Xeon 6975P-C, Intel Xeon Platinum 8259CL, Intel Xeon Platinum 8375C).", "RPBE single points that steer the search in the DFT code, 31 runs (65 atoms): 10 to 44 s each on one H100.", "RPBE points that settle a minimum, and its search for lower states, in the DFT code, 19 runs (65 atoms): 45 to 98 s each on one H100.", "RPBE points that settle a saddle, and its search for lower states, in the DFT code, 38 runs (65 atoms): 38 to 94 s each on one H100.", "r²SCAN+rVV10 points that settle a saddle, and its search for lower states, in the DFT code (65 atoms): 161 s on one H100.", "PBEsol points that settle a saddle, and its search for lower states, in the DFT code (65 atoms): 61 s on one H100.", "PBEsol points that settle a minimum, and its search for lower states, in the DFT code (65 atoms): 112 s on one H100.", "r²SCAN+rVV10 relaxation of a clean slab (64 atoms): 23 s on one H100.", "r²SCAN+rVV10 single point of a clean slab, with the search for lower states, in the DFT code (64 atoms): 47 s on one H100.", "PBEsol relaxation of a clean slab (64 atoms): 20 s on one H100.", "PBEsol single point of a clean slab, with the search for lower states, in the DFT code (64 atoms): 27 s on one H100.", "RPBE relaxation of a clean slab (64 atoms): 26 s on one H100.", "RPBE single point of a clean slab, with the search for lower states, in the DFT code (64 atoms): 35 s on one H100."]}